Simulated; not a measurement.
{"formula": "CaAgAlF6", "space_group": "P-31c", "property": "surface energy and band edges", "of": {"face": "(1 0 -1 2)", "termination": "F, with 2 F at 0.16 Å beneath it as cut"}, "method": {"name": "r²SCAN on a slab", "program": "dft"}, "notes": ["The cut breaks 5.4 Ag–F (2.47 Å), 2.7 Al–F (1.81 Å) and 2.7 Ca–F (2.27 Å) bonds per nm², for the two new faces together.", "The slab is bare and stoichiometric. A learned potential (PET-OMat) chose its cut and starting positions, from which r²SCAN relaxed it.", "The remaining notes are on the crystal's structure and ground state.", "r²SCAN puts Cu's and Ag's filled d levels too high, so such a compound's gap is typically 1 to 2 eV too narrow, and can close."], "caution": "Some of these results are doubtful; see the notes after them.", "structure": {"cell": {"a": 5.589, "c": 9.226}, "sites": [["Ag", "2b", 0, 0, 0], ["Ca", "2c", "1/3", "2/3", 0.25], ["Al", "2d", "2/3", "1/3", 0.25], ["F", "12i", 0.0593, 0.4028, 0.6401]], "relaxed_in": "r²SCAN", "starting_structure": "a calculated one from the Alexandria database", "slab": {"atoms": 72, "thickness_A": 13.4, "surface_cell": {"a": 5.59, "b": 13.37, "gamma": 90.0}}}, "values": {"surface_energy_J_per_m2": null, "ionisation_energy_eV": null, "electron_affinity_eV": null}, "ground_state": {"method": "r²SCAN", "program": "dft", "energy_above_hull_meV_per_atom": 61, "magnetic_order": "none"}, "notes_on_the_results": {"notes": ["More than 3.5 Å below the face, neighbouring atoms move 1.2 Å against each other as the slab relaxes, so it may no longer be a piece of this crystal. So its figures are unreliable, and none is given as a value."], "on_the_method": {"known_error": "None applies, since it gives no value."}}, "run_times": {"this_property": ["The learned potential PET-OMat, first guess at the structure, which DFT may not use (18 atoms): 8 s on 4 vCPUs (AMD EPYC).", "The learned potential PET-OMat, screening and relaxations of candidate slabs, 3 runs (at most 128 atoms): from 3.4 min (1 face) to 16 min (13 faces) on 16 vCPUs, summing to 27 min.", "r²SCAN relaxation in a fixed cell, 4 runs (cell with vacuum): from 25 s (72 atoms, 6 k-points, 4 steps) to 2.5 min (72 atoms, 6 k-points, 16 steps) on 16 vCPUs (Intel Xeon), summing to 6.7 min.", "r²SCAN single point, 5 runs: from 27 s (36 atoms, 36 k-points) to 2.1 min (108 atoms, 12 k-points, cell with vacuum) on 16 vCPUs (Intel Xeon), summing to 4.5 min.", "r²SCAN single point, 2 runs: 14 s (18 atoms, 64 k-points) and 31 s (36 atoms, 24 k-points) on 4 vCPUs (Intel Xeon).", "r²SCAN single point with band energies (108 atoms, 12 k-points, bands at 22 k-points, cell with vacuum): 3.2 min on 16 vCPUs (Intel Xeon).", "r²SCAN single point with band energies, 2 runs (18 atoms, bands at 1 k-point): 6 s (48 k-points) and 7 s (32 k-points) on 4 vCPUs (Intel Xeon).", "HSE06 single point with band energies (18 atoms, 32 k-points, bands at 2 k-points): 21 s on 16 vCPUs (AMD EPYC).", "Together these used 11 vCPU-hours.", "These runs were for 3 cuts of its faces together."]}}